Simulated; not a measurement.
{"formula": "CmTeCl", "space_group": "P4/nmm", "property": "refractive index and optical absorption", "method": {"name": "r²SCAN+rVV10 by independent particles, moved to HSE06's gap, without excitons, local fields, phonons or spin–orbit coupling", "program": "dft", "known_error": "In our test on PbTe, whose gap spin–orbit coupling nearly closes, this method falsely made it a solar cell of 28% efficiency."}, "notes": ["In a magnet one shift for all transitions is crude, and those within an ion's own shell, which colour many such crystals, are missing. With Cm, spin–orbit coupling could lower the edge by anything from almost nothing to about 1.2 eV, and no value from this spectrum is corrected for that. If p, d or f levels of Cm and Te form a band edge, spin–orbit coupling mixes them, which can brighten a weak or forbidden transition, though not one that parity forbids, and can shrink the spread between polarisations. r²SCAN+rVV10 misplaces the f levels of Cm, so the transitions from or to them are unreliable.", "Spin–orbit coupling, which is left out, may change the gap and this spectrum.", "The onsets share the error of HSE06's gap. We have no test on such magnets, and in our tests on four magnetic dioxides of actinides HSE06 missed the measured gap by 0.3 eV on average.", "The remaining notes are on the crystal's structure and ground state.", "Nearly all the compounds of Cm from which the hull is built are copies of like elements' compounds, so a missing competing phase is likelier than usual.", "The ground state's two gaps alone don't show whether spin–orbit coupling has inverted the bands.", "With spin–orbit coupling a gap in r²SCAN+rVV10 is usually too narrow, unless the bands are inverted, so it needn't be nearer the real one than the gap without.", "r²SCAN+rVV10 can choose the wrong magnetic order, or give one to a crystal that really has none."], "caution": "Some of these results are doubtful; see the notes after them.", "structure": {"origin_choice": 2, "cell": {"a": 4.412, "c": 8.107}, "sites": [["Cm", "2c", 0.25, 0.25, 0.2404], ["Te", "2c", 0.25, 0.25, 0.6361], ["Cl", "2a", 0.75, 0.25, 0]], "relaxed_in": "r²SCAN+rVV10", "starting_structure": "a calculated one, made by putting other elements into a structure from the Materials Project or the Crystallography Open Database, with its cell estimated from like compounds, by learned potentials and a fit to DFT's volumes"}, "values": {"refractive_index_at_long_wavelengths": 2.93, "electronic_permittivity": 8.58, "refractive_index_at_589_nm": 3.49, "refractive_index_at_589_nm_by_polarisation": {"across c": 3.6, "along c": 3.25}, "birefringence_at_long_wavelengths": 0.206, "birefringence_at_589_nm": 0.355, "abbe_number": null, "onset_of_direct_absorption_at_1_per_μm_eV": 1.24, "onset_above_band_gap_eV": 0.47, "onset_of_direct_absorption_at_10_per_μm_eV": 2.3, "direct_absorption_at_589_nm_per_μm": 3.1, "efficiency_of_an_ideal_solar_cell_0.5_μm_thick_by_direct_absorption_percent": 16.7}, "ground_state": {"method": "r²SCAN+rVV10", "program": "dft", "energy_above_hull_meV_per_atom": 0, "magnetic_order": "ferromagnetic"}, "notes_on_the_results": {"notes": ["Spin–orbit coupling takes much of r²SCAN+rVV10's gap, so this spectrum, which lacks it, may be far from the real one.", "Every transition is moved up by 0.22 eV, which makes the least direct gap 0.78 eV, as in HSE06. That is also its band gap.", "The transition across r²SCAN+rVV10's least direct gap, at Γ, is forbidden or nearly so: its Kane energy 2|p|²/m is under 0.01 eV. The first transition at that point whose mean Kane energy is 1 eV or more lies 1.32 eV higher.", "Direct absorption that is under 1 per μm, but can still matter in a thick piece, begins at the least direct gap of 0.78 eV.", "Some polarisation reaches 1 per μm at 1.19 eV, and at 2.03 eV all of them do, a spread of 0.84 eV. By axis, it is first reached at 1.19 eV across c and 2.03 eV along c. In between, the strongest absorption falls back to 1.7 per μm, at 1.45 eV.", "Up to 8 eV, the mean ε₂, smoothed by 0.1 eV, has peaks of 7.2 at 3.0 eV, 11 at 4.5 eV and 12 at 5.5 eV.", "Light of 589 nm lies above the direct gap, so the index there is the real part of a complex one, which we haven't tested and which can change fast with the wavelength. The mean index rises by 0.2111 from 656 to 486 nm, for an Abbe number of 11.8, which doesn't count, since the crystal absorbs at or near those wavelengths.", "Sunlight (AM1.5G) offers 56.0 mA/cm² above the band gap of 0.78 eV, of which a film 500 nm thick on a mirror, with no reflection at its front, absorbs 37.4. With only the radiative loss of a perfect absorber with that gap, a film's efficiency would be 16.7%.", "Where absorption is strong near so narrow a direct gap, a small error in that gap changes the index greatly, even at long wavelengths. So the index, the permittivity and any birefringence may be far off.", "The remaining notes are on the crystal's structure and ground state.", "The gap depends on the magnetic order: on the k-points of the final runs in r²SCAN+rVV10, an order with opposed spins at +2.0 meV per Cm has a gap about 0.4 eV wider than the given order's.", "At its size, the gap in r²SCAN+rVV10 is typically 20 to 40% too narrow, by our tests, and can be under half the real one."]}, "run_times": {"this_property": ["HSE06 single point with band energies, 2 runs (6 atoms, 75 k-points, bands at 2 k-points, spin-polarised): 57 to 67 s each on 16 vCPUs.", "PBEsol+U single point, 2 runs (6 atoms, 18 k-points, spin-polarised): 6 s each on 4 vCPUs (AMD EPYC).", "PBEsol+U search for the lowest filling of the orbitals (6 atoms, 18 k-points, spin-polarised, light settings): 5 s on 4 vCPUs (AMD EPYC).", "r²SCAN+rVV10 single point with independent-particle optics, 2 runs (6 atoms, 288 k-points, spin-polarised): 60 s (1 k-point for the optics, 34 empty bands) and 7.9 min (54 empty bands, k·p interpolation between the k-points) on 4 vCPUs (AMD EPYC).", "Together these used 70 vCPU-minutes."]}}